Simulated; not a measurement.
{"formula": "Ag2HfF6", "space_group": "P-62m", "property": "point defect", "of": {"defect": "interstitial Ag"}, "method": {"name": "r²SCAN supercell at one k-point, searched from several starting structures in PBEsol, corrected for its size, and set against HSE06's band edges", "program": "VASP 6.6.1, with our DFT code for the band edges and the permittivity, and pydefect 0.10.1 for the correction"}, "notes": ["Charges from +3 to −1 were calculated, in a supercell of 81 atoms whose images lie 10.2 Å apart. There, at one mean-value k-point, away from Γ, VASP relaxed twelve defect structures with PBEsol, and then, with r²SCAN, the best at each charge that the defect held. A relaxation stops, often at its first step in the second functional, once it is predicted to gain under 4 meV more in the first or 8 meV in the second, and that gain is counted. One that runs out of steps may have up to 50 meV left. The size correction (after Kumagai and Oba) uses a static permittivity of 7.4 to 13.4 by axis.", "Where Ag has a partly filled d or f shell, its levels are less sure, since r²SCAN misplaces such a shell.", "The remaining notes are on the crystal's structure and ground state.", "r²SCAN puts Cu's and Ag's filled d levels too high, so such a compound's gap is typically 1 to 2 eV too narrow, and can close.", "With spin–orbit coupling a gap in r²SCAN is usually too narrow, so it needn't be nearer the real one than the gap without."], "caution": "Some of these results are doubtful; see the notes after them.", "structure": {"cell": {"a": 6.143, "c": 3.411}, "sites": [["Ag", "2c", "1/3", "2/3", 0], ["Hf", "1b", 0, 0, 0.5], ["F", "3f", 0.2279, 0, 0], ["F", "3g", 0.664, 0, 0.5]], "relaxed_in": "r²SCAN", "starting_structure": "a calculated one, made by putting other elements into a structure from the Materials Project or the Crystallography Open Database and relaxing it with the learned potential PET-OMat"}, "values": {"host_band_gap_eV": 4.57, "stable_charges": [1, -1], "transition_levels": [{"charges": "+1/-1", "above_valence_band_eV": 3.48, "below_conduction_band_eV": 1.09}], "formation_energy_with_fermi_level_at_valence_band_top_eV": {"+2": 0.12, "+1": -0.2, "0": 3.47, "-1": 6.76}, "formation_energy_with_fermi_level_in_mid_gap_eV": 2.08, "growth_for_these_energies": {"favours_the_defect": "most", "chemical_potentials_from_elements_at_0_K_eV": {"Ag": -0.31}, "in_equilibrium_with": ["the phases into which the crystal would decompose, in its place", "solid AgF from our own calculations", "solid Ag₅F₄ from our own calculations"]}, "opposite_growth": {"chemical_potentials_from_elements_at_0_K_eV": {"Ag": -0.59}, "in_equilibrium_with": ["the phases into which the crystal would decompose, in its place", "solid AgF from our own calculations", "solid Ag₃F₄ (structure by analogy)"], "adds_to_formation_energy_eV": 0.28}, "capture_of_a_carrier": {"charge_before": -1, "captures": "hole", "zero_phonon_line_eV": 3.29, "relaxation_energy_eV": 0.8, "mean_phonon_energy_meV": 37, "huang_rhys_factor": 21.7, "classical_barrier_to_nonradiative_capture_eV": 1.94, "emission_peak_if_radiative_eV": 2.49, "emission_width_at_300_K_eV": 0.52}}, "ground_state": {"method": "r²SCAN", "program": "our DFT code", "energy_above_hull_meV_per_atom": 15, "magnetic_order": "none"}, "notes_on_the_results": {"notes": ["Aligned by the mean electrostatic potential, HSE06's valence-band top lies 1.08 eV below r²SCAN's, and its conduction-band bottom 0.55 eV above r²SCAN's, whose gap is 2.93 eV with the supercell's settings. These values leave out spin–orbit coupling, which narrows the ground state's gap by 0.21 eV. Unless it is said below, a deep level stays put while those edges move, so its depth changes by that edge's shift.", "The level (+1/−1) takes more than one electron at once (negative U), and there the charge 0 lies 0.19 eV higher.", "At a charge of +1, it has 5 F at 2.22 to 2.69 Å and 2 Ag at 2.56 Å, and 2 Ag atoms have moved 0.7 to 0.9 Å away from it. At a charge of −1, it has 4 F at 2.49 to 2.85 Å, 4 Ag at 2.61 to 2.72 Å and 1 Hf at 3.03 Å, and one F atom has moved 2.7 Å away from it.", "These energies put the crystal 7 meV per atom above its competing phases of other formulas, which is within the functional's error, so it is taken as level with them, which narrows the chemical potentials' range or fixes them. From its element at 0 K, whatever else that would form, it costs 0.31 eV less.", "At a charge of −1 the defect can capture a hole from the valence-band top, which frees 3.29 eV. The atoms then move, by 4.9 amu^½ Å in mass-weighted distance, and give 0.80 eV to phonons, so the emission peaks at 2.49 eV. Of that relaxation, 0.41 eV is the correction for the cell's size, mostly for the ions' polarisation beyond it. The motion and its forces are only those within the cell. By the forces that set off that motion, the phonons' mean energy is 37 meV, and so the Huang–Rhys factor is 22. That makes the band 0.40 eV wide at half its height in the cold, and 0.52 eV at 300 K. The two states' parabolas cross 1.9 eV up, which is the classical barrier to capture without light. Any error in HSE06's gap passes into these energies. This capture is at the level (0/−1), 3.29 eV above the valence-band top and 1.28 eV below the conduction-band bottom. That isn't among the levels above, since the state at a charge of 0 misses being stable by 0.19 eV where it comes nearest. In that state, with one unpaired electron and 41% of the atoms' spin on two Ag, it has 4 F at 2.43 to 2.83 Å and 4 Ag at 2.65 to 2.79 Å, and one F atom has moved 2.7 Å away from it. Stiff modes rule the phonons' mean energy, so the Huang–Rhys factor is a lower bound. This isn't the light of a transition within Ag's own d or f shells, which wasn't calculated. The hole is taken from its band's edge, though by this method it first traps itself in this crystal, by 1.34 eV, which would lower the zero-phonon line by as much. In our tests in GaN, this method's emission peaks were 0.15 to 0.9 eV too low.", "With the Fermi level at the valence-band top, the formation energy is 0.85 eV at a charge of +3. By these runs that charge is never stable, and in a larger cell the defect may not keep it.", "F₂ is taken as no richer than at 1000 K and 1 bar, and all else is at 0 K. With the Fermi level less than 0.20 eV above the valence-band top its energy is below zero, so it would form until it had pushed the Fermi level back.", "At a charge of +2, where it isn't stable, the last carriers may be the band's own, which only so small a cell holds near the defect. Each charge's spin was chosen at a k-point that splits degenerate levels, and in PBEsol unless another came close there, so a higher one may be the true one. Only its likeliest places were calculated, so a lower one may have been missed. At a charge of −1 it has pushed one F so far that it may have taken that atom's site, and left that atom as the interstitial. The two may then cost less apart. Only the nearest neighbours are listed, so longer bonds may be left out. HSE06 often makes so wide a gap too narrow, by a few tenths of an eV or, in the widest, by over 2 eV, so levels may lie further from one edge or both than is given, and one just inside the true gap may be missed. The edges' error also passes into the formation energies of charged states, and of those with a shallow or localised carrier.", "The remaining notes are on the crystal's structure and ground state.", "The crystal lies 15 meV per atom above another structure of this formula, one built by analogy with a form of K₂HfF₆, in space group C2/c."], "on_the_method": {"known_error": "This sort of defect wasn't checked systematically, but donors' levels deeper than 0.1 eV were 0.4 eV from measured ones on average, and anion vacancies' 0.6 eV; formation energies were 0.5 eV off for Schottky and Frenkel pairs, nearly all in halides, and a like calculation of neutral oxygen vacancies was 0.8 eV off."}}, "run_times": {"this_property": ["Our DFT code, r²SCAN single point (9 atoms, 112 k-points): 7 s on 4 vCPUs (Intel Xeon 6975P-C).", "Our DFT code, HSE06 single point with band energies (9 atoms, 54 k-points, bands at 1 k-point): 14 s on 16 vCPUs (AMD EPYC).", "Our DFT code, r²SCAN single point with band energies (9 atoms, 225 k-points, bands at 4 k-points): 7 s on 4 vCPUs (Intel Xeon 6975P-C).", "Our DFT code, r²SCAN DFPT Γ-point phonons, permittivity and Born charges with their ground state (9 atoms, 112 k-points, further k-points of its own for the field's response): 44 s on 4 vCPUs (AMD EPYC).", "pydefect, finite-size charge corrections, 16 runs: 2 to 4 s each on 4 vCPUs (AMD EPYC), summing to 40 s.", "Its runs, timed or not, include those on the perfect crystal, and any on an element, but not those behind its hull of competing phases."]}}